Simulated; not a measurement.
{"material": "amorphous Si₇₈B₂₂ oxynitride with 21% N", "nominal_atomic_percent": {"B": 8.12, "N": 13.25, "O": 49.85, "Si": 28.78}, "how_its_cells_were_made": "The learned potential PET-MAD-S 1.6 cooled 6 melts of about 101 atoms (starting temperature 4200 to 4500 K) at 120 K/ps, with its pressure corrected to DFT's, to 45% of their starting temperature, and then to 300 K in a few ps. VASP, in r²SCAN+rVV10 without spin, then relaxed each glass's atoms and volume at 0 K. Springs kept the hot anions from pairing. So fast a quench leaves more disorder than a real glass has, and the composition may really crystallise or unmix.", "caution": "Some of these results are doubtful; see the notes after them.", "cell": "Number 2 of 6. One cell's values scatter about the glass's.", "atoms_in_the_cell": {"B": 9, "N": 13, "O": 50, "Si": 28}, "structure": {"method": "A learned potential's quench, last relaxed in r²SCAN+rVV10 by our DFT code.", "cubic_cell_side_angstrom": 11.274, "positions_angstrom": {"B": [[10.01, 3.41, 0.52], [10.86, 1.01, 8.6], [8.99, 0.7, 3.34], [1.69, 8.79, 9.99], [10.03, 10.0, 2.13], [9.34, 7.54, 2.53], [9.25, 1.76, 6.88], [6.0, 0.28, 3.35], [6.3, 3.82, 8.8]], "N": [[9.09, 4.44, 10.97], [9.3, 10.73, 3.02], [0.31, 1.11, 9.98], [4.99, 6.84, 11.17], [4.75, 3.94, 0.38], [0.73, 8.2, 9.11], [8.64, 6.48, 6.39], [1.51, 10.19, 10.36], [8.46, 1.86, 3.67], [5.49, 0.81, 4.47], [6.34, 11.01, 2.17], [8.7, 4.72, 4.1], [4.64, 1.17, 0.72]], "O": [[2.7, 8.53, 4.36], [4.19, 6.44, 3.83], [6.81, 3.19, 5.17], [2.84, 0.49, 8.45], [10.27, 7.07, 10.8], [6.85, 8.41, 1.26], [6.99, 2.41, 0.72], [6.65, 6.46, 4.52], [11.02, 10.64, 1.29], [2.38, 8.38, 7.01], [6.55, 8.79, 9.94], [7.67, 6.64, 10.79], [9.32, 7.91, 8.56], [4.3, 3.08, 5.36], [9.24, 2.9, 6.16], [0.3, 0.04, 7.92], [5.84, 3.51, 7.58], [9.17, 6.26, 1.72], [7.76, 10.58, 8.47], [9.71, 3.64, 1.9], [10.13, 9.77, 10.29], [5.01, 1.05, 7.1], [4.49, 2.19, 9.5], [1.61, 5.95, 7.83], [3.22, 5.19, 9.83], [2.42, 2.41, 11.09], [3.19, 3.88, 7.54], [11.12, 7.65, 6.67], [9.89, 1.78, 8.14], [9.91, 8.59, 1.91], [0.12, 3.46, 0.28], [5.17, 10.84, 9.17], [7.11, 4.69, 1.83], [2.75, 8.08, 10.42], [5.42, 2.98, 2.9], [8.66, 0.62, 6.44], [4.83, 5.48, 6.24], [4.6, 9.38, 0.64], [1.18, 3.63, 9.13], [7.25, 2.99, 9.39], [9.0, 9.28, 6.44], [6.56, 10.32, 6.17], [4.78, 7.95, 5.87], [9.39, 2.12, 11.19], [3.03, 7.65, 1.77], [3.87, 10.33, 5.92], [5.86, 4.95, 9.44], [7.06, 11.26, 10.9], [4.97, 8.87, 3.15], [8.93, 7.39, 3.78]], "Si": [[6.65, 10.36, 9.6], [1.48, 0.03, 9.09], [5.98, 3.58, 1.51], [5.72, 9.42, 1.83], [10.39, 8.26, 9.68], [1.14, 7.49, 7.6], [2.29, 4.7, 8.59], [5.23, 11.2, 5.96], [8.04, 10.46, 6.87], [6.21, 0.82, 0.72], [4.04, 2.4, 11.11], [8.26, 6.26, 4.84], [4.56, 3.98, 6.69], [5.53, 2.58, 4.45], [8.4, 3.12, 4.75], [0.99, 2.73, 10.47], [3.4, 8.79, 5.82], [3.66, 7.85, 3.25], [9.09, 6.08, 11.25], [8.67, 4.7, 2.43], [5.19, 6.56, 5.13], [3.79, 7.98, 0.36], [9.47, 7.76, 6.93], [11.25, 10.73, 11.0], [6.51, 7.67, 11.09], [4.42, 0.86, 8.6], [4.69, 5.26, 10.53], [8.16, 3.04, 10.71]]}}, "density": {"method": "The volume that VASP's r²SCAN+rVV10 gave after the learned potential's quench.", "known_error": "It was 4% from the measured density (root mean square) in 45 oxide glasses and dense films.", "caution": "Some of these results are doubtful; see the notes after them.", "g_per_cm3": 2.16, "notes_on_the_results": {"caution": ["In this cell, 9.4% of the volume lies over 2.2 Å from any atom, where another cell of this glass has 1%. Such holes can put the density, the conductivity and the dielectric constants far under a dense film's."]}}, "thermal_conductivity": {"method": "Calculated by the harmonic theory of Allen and Feldman, in r²SCAN+rVV10 without spin, by our plane-wave PAW DFT code. That relaxed the cell's atoms again at its volume, to 0.003 eV/Å, and found its force constants by perturbation theory, at 500 eV and Γ. They were interpolated to 4×4×4 wavevectors, with the long-ranged forces of the Born charges. A mode's diffusivity sums its couplings to the others by the heat flux, and we gave that sum's delta function a Gaussian's standard deviation of 1.7 meV, which is four spacings of the lower half of the modes. The modes have Bose–Einstein statistics, and the structure is frozen at every temperature. Anharmonicity, the long free paths of sound waves, any electrons' heat and a film's interfaces are left out.", "known_error": "It usually reads low, and it failed its check on films. For about 55 bulk oxide glasses at room temperature, it gave a median 0.8 of the measured value, and 0.65 to 1.1 for eight in ten. About a quarter of those were measured as diffusivities, which we multiplied by our own heat capacities. For 19 oxide and nitride films the median was 0.8 too, but that range was 0.5 to 1.6, and it predicted the changes between one laboratory's films no better than assuming none. In–Zn and In–Ga–Zn oxides read 0.45 to 0.75, and no oxide of Hf or Zr could be checked. Other temperatures are nearly unchecked, and the cold values can be much lower still, as Si₃N₄'s was at 100 K.", "at_300_k_w_per_m_k": 0.832, "along_x_y_and_z_at_300_k_w_per_m_k": [0.77, 0.848, 0.878], "by_temperature_w_per_m_k": {"100 K": 0.379, "150 K": 0.548, "200 K": 0.671, "250 K": 0.762, "300 K": 0.832, "400 K": 0.929, "500 K": 0.99, "600 K": 1.03}}, "dielectric_response": {"method": "Perturbation theory in r²SCAN+rVV10 by our DFT code, on a shifted 2×2×2 mesh, with the ions' part from the harmonic modes at Γ. One soft mode can dominate that part in a cell.", "known_error": "These weren't themselves checked against measurements. In 356 oxide cells both constants were a median 2% above those of a method in VASP, whose static constant erred by about 25% against measured oxides. That one was 1.6 to 1.8 times too high for five of nine films with much La or Zr, and only 0.4 to 0.6 of the four highest measured constants, those of Nb₂O₅, SrTa₂O₆, LaLuO₃ and a bismuth borate.", "electronic_dielectric_constant": 2.37, "static_dielectric_constant": 4.3, "mean_born_charges_e": {"B": 2.16, "N": -1.96, "O": -1.66, "Si": 3.18}}, "notes_on_the_results": {"caution": ["In this cell, as last relaxed in r²SCAN+rVV10 by our DFT code, boron has only two neighbours within 2 Å at 2 of 9 sites. The learned potential's fast quench often leaves such atoms, which a real glass needn't have. In r²SCAN+rVV10, cells with them typically have a harmonic mode at 1,800 to 2,100 cm⁻¹, which cells without them lack."]}, "run_times": ["r²SCAN+rVV10 relaxation, perturbation theory with a field and Allen–Feldman sums in our DFT code (100 atoms): 640 s on 16 vCPUs (AMD EPYC)."]}